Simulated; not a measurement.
{"formula": "YMgScS4", "space_group": "Imma", "property": "lattice thermal conductivity", "of": {"temperature_K": 600}, "method": {"name": "the phonons' Boltzmann equation with three-phonon, four-phonon and isotope scattering, and wave-like tunnelling between branches, on forces from r²SCAN", "program": "The DFT code, phono3py 4.13 and FourPhonon 1.3, with our own scripts for the force constants", "known_error": "In our test of r²SCAN near 300 K on 44 crystals that are bonded in three dimensions, it lay typically 13% above single crystals' measured values and 50% above polycrystals', and one in ten was off by a factor of 2."}, "notes": ["Y and Sc are ordered here on sites with like surroundings, over which a real sample may mix them at random. The conductivity is the ordered model's. Scattering by disorder is left out, so the disordered alloy's may be several times lower, above all where it mixes unlike masses.", "The conductivity is a mean over directions, for the perfect lattice as it is at 0 K, whether or not that survives to this temperature.", "The force constants were fitted to the forces in 100 randomly displaced supercells, with Born charges found by perturbation theory with r²SCAN.", "The strongest bonds set the cubic forces' share, which says little of a loosely held atom.", "The carriers' medians are weighted by the heat that each mode carries, and that of the free path needn't be the product of the other two. These medians follow whichever modes still carry the heat, so more scattering can raise them.", "Branches are counted from the lowest at each wavevector.", "The phonons' mesh has 630 wavevectors, and a listed mode's share of the heat is that of all its equivalent wavevectors together. The modes nearest Γ also stand for the longer waves that the mesh misses, so their shares, and those of the lowest frequencies, depend on the mesh.", "Tunnelling between branches is in the conductivity, and is left out of the shares of the heat and of the medians.", "An element's sites are numbered in the order in which the structure lists them.", "Wavevectors q are in the reciprocal axes of the conventional cell.", "The remaining notes are on the crystal's structure and ground state.", "The gap in r²SCAN is typically 20 to 30% too narrow, by our tests."], "values": {"conductivity_W_per_m_K": 4.0, "conductivity_by_axis_W_per_m_K": {"a": 3.8, "b": 4.3, "c": 4.0}, "isotopically_pure_conductivity_W_per_m_K": 4.0, "conductivity_in_100_nm_grains_W_per_m_K": 2.6, "conductivity_by_axis_within_one_100_nm_grain_W_per_m_K": {"a": 2.5, "b": 2.9, "c": 2.5}, "frequency_below_which_heat_is_carried_in_100_nm_grains_cm-1": {"50%": 62, "90%": 208}, "percent_of_heat_by_the_lowest_three_branches_in_100_nm_grains": 64, "lattice_thermal_diffusivity_mm2_per_s": 2.3, "isochoric_heat_capacity_MJ_per_m3_K": 1.74, "heat_carriers": {"median_free_path_nm": 50, "median_speed_km_per_s": 2.9, "median_lifetime_ps": 15, "percent_of_heat_capacity_that_carries_half_the_heat": 0.59}, "frequency_below_which_heat_is_carried_cm-1": {"50%": 48, "90%": 146}, "percent_of_heat_by_frequency_cm-1": {"0 to 25": 15, "25 to 50": 38, "50 to 75": 23, "75 to 100": 8, "100 to 125": 4, "125 to 150": 3, "150 to 175": 2, "175 to 200": 1, "200 to 225": 1, "225 to 250": 2, "over 250": 3}, "percent_of_heat_by_branch": {"1": 23, "2": 35, "3": 18, "4": 4, "5": 3, "6": 3, "7 to 42": 14}, "modes_that_carry_the_most_heat": [{"branch": 2, "at": "q = (1/9, 1/7, 1/5)", "equivalent_wavevectors": 8, "frequency_cm-1": 34, "speed_km_per_s": 3.3, "lifetime_ps": 40, "percent_of_heat": 2.9}, {"branch": 3, "at": "q = (1/9, 0, 0)", "equivalent_wavevectors": 2, "frequency_cm-1": 29, "speed_km_per_s": 5.9, "lifetime_ps": 49, "percent_of_heat": 2.8}, {"branch": 2, "at": "q = (0, 1/7, 0)", "equivalent_wavevectors": 2, "frequency_cm-1": 21, "speed_km_per_s": 3.4, "lifetime_ps": 97, "percent_of_heat": 2.6}, {"branch": 3, "at": "q = (1/9, 0, 1/5)", "equivalent_wavevectors": 4, "frequency_cm-1": 48, "speed_km_per_s": 6.0, "lifetime_ps": 20, "percent_of_heat": 2.6}, {"branch": 1, "at": "q = (0, 0, 1/5)", "equivalent_wavevectors": 2, "frequency_cm-1": 21, "speed_km_per_s": 3.3, "lifetime_ps": 100, "percent_of_heat": 2.5}, {"branch": 3, "at": "q = (0, 1/7, 0)", "equivalent_wavevectors": 2, "frequency_cm-1": 38, "speed_km_per_s": 6.1, "lifetime_ps": 28, "percent_of_heat": 2.4}, {"branch": 1, "at": "q = (1/9, 1/7, 0)", "equivalent_wavevectors": 4, "frequency_cm-1": 27, "speed_km_per_s": 3.4, "lifetime_ps": 59, "percent_of_heat": 2.4}, {"branch": 2, "at": "q = (1/9, 0, 0)", "equivalent_wavevectors": 2, "frequency_cm-1": 17, "speed_km_per_s": 3.5, "lifetime_ps": 110, "percent_of_heat": 2.2}], "heat_capacity_weighted_anharmonic_linewidth_percent_of_frequency": 2.6, "cubic_forces_at_classical_thermal_displacements_percent_of_harmonic": 27, "four_phonon_percent_of_heat_carrying_phonons_scattering": 11, "tunnelling_percent_of_conductivity": 9}, "structure": {"cell": {"a": 7.642, "b": 7.774, "c": 10.908}, "sites": [["Y", "4a", 0, 0, 0], ["Mg", "4e", 0, 0.25, 0.6256], ["Sc", "4c", 0.25, 0.25, 0.25], ["S", "8h", 0, 0.0197, 0.2496], ["S", "8i", 0.246, 0.25, 0.0124]], "relaxed_in": "r²SCAN", "starting_structure": "a calculated one from the Alexandria database"}, "ground_state": {"method": "r²SCAN", "program": "dft", "energy_above_hull_meV_per_atom": 16, "magnetic_order": "none"}, "notes_on_the_results": {"notes": ["The conductivity would be 12% higher without four-phonon scattering, and unchanged in the relaxation-time approximation.", "Our own correction for the longest sound waves, which phono3py's mesh samples poorly, gives 14% of the conductivity.", "The grains' walls are taken to scatter every phonon. The conductivity in grains includes 0.37 W/(m K) of tunnelling, which was calculated again with the walls' scattering added to the modes' widths. The values by axis within one grain include tunnelling.", "Tunnelling isn't calculated again for the mean values without four-phonon scattering and with one isotope of each element, but is held at 0.37 W/(m K).", "By the fitted force constants, the lowest optical mode at Γ is 71 cm⁻¹, with 61% of its kinetic energy on Y, 28% on S (21% on S2) and 12% on Sc; and the lowest mode of the waves that double the cell, at q = (1/2, 0, 1/2), is 52 cm⁻¹, moving the atoms mostly along b, with 61% of its kinetic energy on Y and 34% on S (28% on S2). A mode can be low because its atoms are heavy, so these shares needn't show which atom is held most loosely.", "A separate calculation of its harmonic spectrum, by frozen waves, found no imaginary mode at its own wavevectors."]}, "run_times": {"this_property": ["Drawing of randomly displaced supercells: 2 s on 4 vCPUs (AMD EPYC).", "r²SCAN single point, 104 runs: from 7 s (42 atoms, 9 k-points) to 25 s (70 atoms, 12 k-points) on 16 vCPUs (AMD EPYC), summing to 24 min.", "r²SCAN DFPT permittivity and Born charges with their ground state (14 atoms, 48 k-points, further k-points of its own for the field's response): 20 s on 16 vCPUs (AMD EPYC).", "phono3py and FourPhonon, phonon Boltzmann transport with three-phonon scattering and randomly sampled four-phonon processes, after a fit of force constants to given forces (14 atoms, 630 three-phonon q-points): 3.4 min on 16 vCPUs (Intel Xeon).", "Together these used 7.4 vCPU-hours."]}}